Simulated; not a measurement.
{"formula": "SiO2", "space_group": "C2/m", "property": "band gap under pressure", "method": {"name": "r²SCAN, from cells of slightly less and more volume with the shape and atoms relaxed, at 0 K", "program": "dft", "known_error": "In our tests of r²SCAN on nine mostly stiff crystals without moments, the gap's dE/d ln V was on average 1.0 eV from the measured one and its dE/dP 7 meV per GPa, though a soft crystal's error per GPa can be many times that."}, "notes": ["The remaining notes are on the crystal's structure and ground state.", "A real form can lie above another if it is made at high pressure or temperature. DFT can also misrank two forms, as r²SCAN puts rutile above anatase, and hcp Co above bcc.", "The gap in r²SCAN is typically 20 to 30% too narrow, by our tests."], "caution": "The crystal's structure or ground state is in some doubt; see the notes after the results.", "values": {"gap_slope_with_pressure_meV_per_GPa": null, "gap_slope_with_log_volume_eV": null, "least_direct_gap_slope_with_log_volume_eV": null, "hydrostatic_bulk_modulus_GPa": null}, "structure": {"cell": {"a": 18.711, "b": 13.549, "c": 7.631, "beta": 101.29}, "sites": [["Si", "8j", 0.0147, 0.1123, 0.8006], ["Si", "8j", 0.1449, 0.1151, 0.3991], ["Si", "8j", 0.1625, 0.2044, 0.7686], ["Si", "8j", 0.246, 0.114, 0.1211], ["O", "4g", 0, 0.1232, 0], ["O", "4i", 0.0401, 0, 0.7704], ["O", "4i", 0.1576, 0, 0.4491], ["O", "4i", 0.2695, 0, 0.1503], ["O", "8j", 0.0589, 0.1379, 0.3404], ["O", "8j", 0.0774, 0.1877, 0.7714], ["O", "8j", 0.1778, 0.1803, 0.5722], ["O", "8j", 0.1827, 0.3184, 0.8162], ["O", "8j", 0.185, 0.1423, 0.2366], ["O", "8j", 0.2123, 0.1328, 0.9125]], "relaxed_in": "r²SCAN", "starting_structure": "a measured one from the Crystallography Open Database"}, "ground_state": {"method": "r²SCAN", "program": "dft", "energy_above_hull_meV_per_atom": 20, "band_gap_eV": 6.6, "magnetic_order": "none"}, "notes_on_the_results": {"notes": ["Under pressure the structure rearranges, with atoms moving by up to 0.17 Å, so the numbers that follow may be far off, and don't count as results. With 2% less and more volume (steps of 0.02 in ln V), and the shape and atoms relaxed, the pressure changes by +0.55 and −0.90 GPa, which is a bulk modulus of 36.3 GPa. Each 1% of volume changes a by 0.56%, b by −0.03% and c by 0.51%, and the angles too. The r²SCAN gap changes by +38 meV when squeezed and by −80 meV when stretched. Those make no single slope, as the top of the valence bands moves to another k-point when squeezed. The squeezed side alone gives a dE/d ln V of −1.92 eV and the stretched side −4.01, and neither counts as a result. The least direct gap changes by +86 meV when squeezed and by −80 meV when stretched, so its dE/d ln V is −4.15 eV and its dE/dP is 114.4 meV per GPa.", "The remaining notes are on the crystal's structure and ground state.", "The crystal lies 20 meV per atom above another structure of this formula, a measured one (COD 9005017) in space group P3_221."]}, "run_times": {"this_property": ["r²SCAN relaxation in a fixed cell, 9 runs (48 atoms, 45 k-points): from 16 s (1 step) to 2.0 min (6 steps) on 16 vCPUs, summing to 9.2 min.", "r²SCAN single point with band energies, 3 runs (48 atoms, 12 k-points, bands at 40 k-points): 17 to 29 s each on 16 vCPUs (AMD EPYC), summing to 64 s.", "Together these used 2.7 vCPU-hours."]}}